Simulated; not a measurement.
{"formula": "SrIF", "space_group": "P4/nmm", "property": "band gap", "method": {"name": "HSE06, without phonons or spin–orbit coupling, but for the values that name the coupling", "program": "dft"}, "notes": ["The change that spin–orbit coupling makes to the gap is from HSE06 made self-consistent with it."], "caution": "The crystal's structure or ground state is in some doubt; see the notes after the results.", "structure": {"origin_choice": 2, "cell": {"a": 4.245, "c": 8.784}, "sites": [["Sr", "2c", 0.25, 0.25, 0.1505], ["I", "2c", 0.25, 0.25, 0.6682], ["F", "2a", 0.75, 0.25, 0]], "relaxed_in": "r²SCAN+rVV10", "starting_structure": "a calculated one from the Materials Project"}, "values": {"band_gap_eV": 5.53, "gap_type": "direct", "valence_top_at": "Γ", "conduction_bottom_at": "Γ", "least_direct_gap_eV": 5.53, "band_gap_with_spin_orbit_eV": 5.17, "least_direct_gap_with_spin_orbit_eV": 5.17}, "ground_state": {"method": "r²SCAN+rVV10", "program": "dft", "energy_above_hull_meV_per_atom": 0, "band_gap_eV": 4.96, "band_gap_with_spin_orbit_eV": 4.63, "magnetic_order": "none"}, "notes_on_the_results": {"notes": ["The remaining notes are on the crystal's structure and ground state.", "Learned potentials relaxed some other structures of this formula and put them higher, and DFT didn't calculate them, so one may still be lower."], "on_the_method": {"known_error": "In our tests on ten ionic halides to which it gave 4 to 6 eV, HSE06 was 1.1 to 2.6 eV narrower than the measured band gap."}}, "run_times": {"this_property": ["HSE06 single point with band energies (6 atoms, 75 k-points, bands at 5 k-points): 7 s on 16 vCPUs (AMD EPYC).", "HSE06 single point (6 atoms, 32 k-points): 4 s on 16 vCPUs (AMD EPYC).", "HSE06+SOC single point (6 atoms, 32 k-points): 32 s on 16 vCPUs (Intel Xeon).", "Together these used 11 vCPU-minutes."]}}